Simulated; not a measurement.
{"step": "SiH2Cl2* → SiH2Cl* + Cl*", "covered_by": "F*, 8 in the cell, or 5.1 a nm²", "face": "IrSi(011)", "about": "Part of a network of reactions for the thermal atomic layer deposition of IrSi on itself. The slab was cut from the crystal at rev-vdW-DF2's lattice (a = 5.556, b = 3.295, c = 6.265 Å), and is 7.4 Å thick, with its lowest 50% of atoms held and Si outermost. In rev-vdW-DF2 it had the lowest surface energy, by only 1 to 3%, of 38 endings of 9 low-index faces that aren't polar, each in its smallest cell, at chemical potentials midway between those of the film's equilibria with its two neighbouring solids. In rev-vdW-DF2's tests of this slab with Cl, CO and an adatom, a finer k-mesh than the energies' moved an energy of adsorption by up to 0.03 eV (1.6%), and more held layers by 0.07 eV (4.1%), where the percentages are of those energies' mean size.", "method": "Plane-wave PAW DFT in our DFT code. rev-vdW-DF2 made the structures and vibrations, from starts that learned potentials proposed, and r²SCAN+rVV10, optB88-vdW and RPBE are single points on those structures. optB88-vdW is close kin to rev-vdW-DF2, so their agreement shows little. RPBE has no dispersion, so it binds large fragments too weakly, to the slab and to each other. A star marks what is adsorbed. Energies are electronic, with no zero-point energy unless they say so. PET-MAD ran with D3 dispersion. The slab is Ir48Si48, with its lowest 48 atoms held, in a cell of 1.57 nm² by 25 Å, with a dipole correction. Its k-mesh is 2×2 shifted for structures and 2×2 shifted for energies, which are extrapolated from a Gaussian smearing of 0.2 eV. Each energy had a search for lower electronic states. rev-vdW-DF2's also tested for a magnet, and the other methods have spin only where it found one. In a bond or a structure the slab's atoms are marked (s) and the layer's (l), and z is from the slab's highest atom under the layer alone. Atoms count as bonded within 1.22 times the sum of their covalent radii plus 0.1 Å, and hollows of different stacking aren't told apart. Wavenumbers are with the slab held still, so by the reduced mass the stretch of a bond to one of its atoms is too low, by up to about half where that atom is much the lighter. The layer is held still too, so the stretch of a heavy atom's bond to one of its light atoms can be several times too low. The layer's copies are spectators, and whatever the equation names is added to them. Every structure has that same count, which stay whole on the slab but are arranged anew, and its energy is taken against the layer alone, as its own search arranged it, which needn't be the lowest way. What is added can squeeze the spectators into the rest of a small cell, which can cost more than on a wide face at this coverage. Only a metal atom that is added, bare or in a complex, may bond to spectators, and not if one of its ligands is their like. Any other bond to one counts as another species, and so as another step. Whether such a layer would form, or last at a process's temperature, isn't tested here. Each reactant and product is at its lowest found, in a cell of its own with the whole layer. But SiH2Cl2* was sought by landing the free molecule, so a lower form may lie behind a barrier. A path may pass through such a form, and the values still count from the given one.", "the_layer_alone_in_rev-vdW-DF2": {"copies_by_their_bonds": {"F to 1 Si": 8}}, "search": "The learned potential PET-MAD began 36 scans and 80 guesses with the bonds half made, tried tops in 144 further arrangements of the spectators, and refined the lowest. DFT tried 2 of its lowest paths, and a lower one may exist. Moves between sites, of the spectators too, are taken to be faster than the step.", "known_errors": ["Against 15 barriers of small molecules on Ru, Rh, Ir and NiAl, derived from measurements (three are those of functionals that match molecular beams, one of them RPBE), the mean absolute error was 0.41 eV (46% of the mean size) in rev-vdW-DF2, 0.50 (55%) in r²SCAN+rVV10, 0.35 (39%) in optB88-vdW and 0.16 (18%) in RPBE. On average rev-vdW-DF2 put the 7 from the gas 0.56 eV (77%) too low, the 5 splittings on the surface 0.29 eV (31%) too low and the 3 recombinations 0.28 eV (22%) too high. In rev-vdW-DF2, 29 differences between them of over 0.2 eV (0.87 on average) were 58% off, and 86% had the right sign. So rev-vdW-DF2 missed our pass mark (0.2 eV and 25%, with differences under 50% off and 85% right in sign). RPBE met it. Trends between faces are barely tested. No measured case had a halogen, a precursor or a large ligand, or was on Mo or a silicide.", "That check is of clean faces. Among spectators only two values were checked, water's binding among O on Ru and CO's barrier to burning among O on Rh (with 0.44 of a layer, against the measured 0.5), and the mean absolute error was 0.18 eV (20% of the mean size) in rev-vdW-DF2, 0.33 (37%) in r²SCAN+rVV10, 0.18 (21%) in optB88-vdW and 0.27 (30%) in RPBE. These are too few for a pass.", "A lower arrangement may exist. A fragment that is no step's reactant has seldom had such a start.", "It found one for 1 of the 2 that had none.", "In 14 random cases with no spin in the narrower cells, VASP's r²SCAN+rVV10 gave the saddles' heights over their two ends within 0.008 eV of this program's on average (1.0% of their mean size), and 0.04 eV at worst."], "outcome": "On the lowest proposed path DFT couldn't converge this step's saddle, so the barrier is only an estimate, which may be too high or too low. The top is no stationary point: DFT relaxed it with its reacting coordinates held where PET-MAD's path was highest, and with springs on any other bond within the adsorbate that was about to part. Its distances from the slab were held too, as a first relaxation slid away from that point or was otherwise unsound. ", "top_above_the_free_molecule_eV": {"clean": {"rev-vdW-DF2": -0.42, "r²SCAN+rVV10": -0.48, "optB88-vdW": -0.48, "RPBE": 0.23}}, "top_above_the_products_eV": {"clean": {"rev-vdW-DF2": 1.79, "r²SCAN+rVV10": 2.09, "optB88-vdW": 1.6, "RPBE": 1.55}}, "reaction_energy_eV": {"covered": {"rev-vdW-DF2": -0.38, "r²SCAN+rVV10": -0.46, "optB88-vdW": -0.3, "RPBE": 0.25, "range": "0.71 eV, 204% of their mean size (0.16 eV without RPBE)", "signs": "differ, but only by RPBE's"}}, "in_rev-vdW-DF2": {"apart": {"SiH2Cl2*": "H to 1 Ir", "Cl*": "Cl to 2 Ir", "SiH2Cl*": "Si to 1 Ir; Cl to 1 Ir"}, "at_the_top": {"bonds_to_the_slab_Å": {"Si2–Ir(s)": [2.37], "H4–Ir(s)": [1.63]}, "own_bonds_Å": {"Cl1–Si2": 2.42, "Si2–H3": 1.47, "Si2–H4": 1.78, "Si2–Cl5": 2.05}, "bader_charge_e": 0.32, "bader_charges_e": {"Cl1": -0.56, "Si2": 2.3, "H3": -0.56, "H4": -0.17, "Cl5": -0.69}, "work_function_eV": {"the_layer_alone": 6.68, "with_it": 6.48}, "wavenumbers_cm-1": "107i 13i 72 103 126 159 162 217 327 535 607 831 975 1972 2247", "to_the_nearest_spectators_Å": ["Cl1–F(l) 2.88", "Si2–F(l) 2.91", "Cl5–F(l) 2.95"], "structure_Å": "Cl1 0.00 0.00 1.94; Si2 0.56 -2.36 1.84; H3 1.70 -2.44 2.76; H4 -0.32 -3.15 0.51; Cl5 -0.95 -3.32 2.83; Ir(s) 0.90 -2.72 -0.49; F(l) -2.13 1.90 1.57; F(l) 3.25 -1.25 1.60; F(l) -3.17 -1.80 1.60"}}, "notes": ["The clean face's top is no saddle.", "The two faces' tops are bound in unlike ways, so their difference includes a change of path.", "In RPBE the reactant lies above the free molecule at this structure, so barriers and rates from that state mean little there."], "doubts": ["The barrier to getting through the layer from the gas has no estimate here, and may be what limits this step.", "Some of these results are doubtful; see the notes after them."], "notes_on_the_results": {"doubts": ["On PET-MAD 23 of 56 starts of SiH2Cl2* broke up, so it may split where it reaches the slab, as most of those starts put it in a ready hole in the layer. Its state is only the lowest that stayed whole.", "Another path has a saddle in rev-vdW-DF2, at +2.61 eV from this top."]}, "run_times": ["a search for a fragment's layers with the learned potential PET-MAD (120 atoms): 2,787 s on 16 vCPUs (AMD EPYC).", "anneals by molecular dynamics, and relaxations with a learned potential, and not DFT (104 atoms): 129 s on one shared H100.", "relaxations with a learned potential, and not DFT (104 atoms): 2 s on one shared H100.", "rev-vdW-DF2 relaxation of a slab in our DFT code, 2 runs (104 atoms): 118 to 143 s each on 16 vCPUs (AMD EPYC, Intel Xeon).", "rev-vdW-DF2 single point on a slab in our DFT code, with a search for lower electronic states, 4 runs (104 to 109 atoms): 55 to 956 s each on 16 vCPUs (AMD EPYC, Intel Xeon).", "a search for a fragment's poses with the learned potential PET-MAD (101 atoms): 698 s on 16 vCPUs (AMD EPYC).", "a search for a step's saddles with the learned potential PET-MAD, 2 runs (101 to 109 atoms): 1,164 to 4,701 s each on 16 vCPUs (Intel Xeon).", "a search for a fragment's poses among spectators with the learned potential PET-MAD (109 atoms): 317 s on 16 vCPUs (AMD EPYC).", "rev-vdW-DF2 search for a saddle and its ends in our DFT code, with the learned potential PET-MAD choosing the steps, 2 runs (109 atoms): 2,411 to 5,621 s each on 16 vCPUs (AMD EPYC, Intel Xeon).", "r²SCAN+rVV10 single point on a slab in our DFT code, with a search for lower electronic states, 2 runs (104 to 109 atoms): 221 to 264 s each on 16 vCPUs (Intel Xeon).", "optB88-vdW single point on a slab in our DFT code, with a search for lower electronic states, 2 runs (104 to 109 atoms): 58 to 139 s each on 16 vCPUs (AMD EPYC, Intel Xeon).", "RPBE single point on a slab in our DFT code, with a search for lower electronic states, 2 runs (104 to 109 atoms): 78 to 82 s each on 16 vCPUs (Intel Xeon).", "rev-vdW-DF2 relaxation of a held top in our DFT code, with the learned potential PET-MAD choosing the steps (109 atoms): 287 s on 16 vCPUs (Intel Xeon).", "rev-vdW-DF2 force constants of an adsorbate by finite differences in our DFT code (109 atoms): 877 s on 16 vCPUs (Intel Xeon)."]}